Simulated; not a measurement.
{"formula": "Cu2HgSnSe4", "space_group": "I-42m", "property": "surface energy and work function", "of": {"face": "(1 0 1)", "termination": "half a plane of Hg, with Se at 0.60 Å beneath it as cut"}, "method": {"name": "r²SCAN on a slab", "program": "dft", "known_error": "In our r²SCAN tests, work functions were 0.2 eV too low on average and up to 0.7 (37 faces of 16 crystals), and five elements' mean surface energies within 21% of measurement; compounds' are untested."}, "notes": ["The surface stress is rough: in our test on one face of a metal, it went from 0.8 to 1.9 N/m with the mesh and the thickness.", "The cut leaves half of one plane on each side, and a face that ends in a whole plane can have very different values.", "The cut breaks 5.3 Cu–Se (2.42 Å) and 5.3 Hg–Se (2.69 Å) bonds per nm², for the two new faces together.", "The slab is bare and stoichiometric. A learned potential (PET-OMat) chose its cut and starting positions, from which r²SCAN relaxed it. A reconstruction may have been missed, and no other thickness was tried.", "The values leave out spin–orbit coupling.", "The remaining notes are on the crystal's structure and ground state.", "r²SCAN puts Cu's and Ag's filled d levels too high, so such a compound's gap is typically 0.6 to 1.1 eV too narrow, and can close."], "caution": "Some of these results are doubtful; see the notes after them.", "structure": {"cell": {"a": 5.865, "c": 11.481}, "sites": [["Cu", "4d", 0, 0.5, 0.25], ["Hg", "2a", 0, 0, 0], ["Sn", "2b", 0, 0, 0.5], ["Se", "8i", 0.2426, 0.2426, 0.3582]], "relaxed_in": "r²SCAN", "starting_structure": "a measured one from the Crystallography Open Database", "slab": {"atoms": 48, "thickness_A": 15.7, "surface_cell": {"a": 5.87, "b": 12.89, "gamma": 90.0}}}, "values": {"surface_energy_J_per_m2": 0.38, "work_function_eV": null, "tensile_surface_stress_averaged_over_directions_N_per_m": -0.1, "outer_atoms_move_out_from_slab_middle_A": {"Hg": -1.09}}, "ground_state": {"method": "r²SCAN", "program": "dft", "energy_above_hull_meV_per_atom": 0, "magnetic_order": "none"}, "notes_on_the_results": {"notes": ["The crystal has next to no gap, but the slab has one of 0.37 eV, and its Fermi level is taken at the middle of that. So its levels are unreliable, and aren't given as values.", "Relaxing moves Hg atoms by up to 1.2 Å, so the values are of a face that has rearranged, and may no longer end as it was cut.", "The atoms of so soft a crystal can stay where the learned potential left them, with forces under the limit, so the outer atoms' moves are unsure."]}, "run_times": {"this_property": ["The learned potential PET-OMat, first guess at the structure, which DFT may not use (8 atoms): 8 s on 4 vCPUs (Intel Xeon).", "The learned potential PET-OMat, screening and relaxations of candidate slabs, 3 runs (at most 112 atoms): from 39 s (1 face) to 3.9 min (13 faces) on 16 vCPUs, summing to 5.3 min.", "r²SCAN relaxation in a fixed cell, 3 runs (cell with vacuum): from 3.5 min (24 atoms, 36 k-points, 4 steps) to 14 min (48 atoms, 21 k-points, 6 steps) on 16 vCPUs (AMD EPYC), summing to 22 min.", "r²SCAN single point, 4 runs: from 59 s (24 atoms, 64 k-points, cell with vacuum) to 7.0 min (48 atoms, 50 k-points, cell with vacuum) on 16 vCPUs (AMD EPYC), summing to 12 min.", "r²SCAN single point, 2 runs (8 atoms): 1.8 min (1,024 k-points) and 3.4 min (1,200 k-points) on 4 vCPUs.", "r²SCAN single point with band energies, 2 runs (cell with vacuum): 3.2 min (24 atoms, 100 k-points, bands at 28 k-points) and 13 min (48 atoms, 50 k-points, bands at 18 k-points) on 16 vCPUs (AMD EPYC).", "Together these used 15 vCPU-hours.", "These runs were for 3 cuts of its faces together."]}}